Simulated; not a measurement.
{"formula": "Zr4Zn2N", "space_group": "Fd-3m", "property": "Bader charges", "method": {"name": "r²SCAN, with Bader's analysis of the density", "program": "our DFT code", "known_error": "In our tests on over 100 crystals, our DFT code's and VASP's mean charges of an element differed by 0.01 e in the median, and by about 0.3 e at most, in perchlorates, where our DFT code's match a calculation with all the electrons."}, "notes": ["Sites are numbered by element in the order of the structure's list, and are given only where an element's atoms differ by 0.05 e or more.", "A Bader charge is not an oxidation state: in a salt it's usually smaller, and in an alloy it also counts how the atoms share the space.", "Our own script averages the atoms' charges, and gives any maximum of the density on a bond between two like atoms of a non-metal or metalloid to those atoms.", "Electrons between the atoms, as in an electride, count as an atom's unless the density has a maximum there."], "structure": {"origin_choice": 2, "cell": {"a": 12.442}, "sites": [["Zr", "16c", 0, 0, 0], ["Zr", "48f", 0.4432, 0.125, 0.125], ["Zn", "32e", 0.2132, 0.2132, 0.2132], ["N", "16d", 0.5, 0.5, 0.5]], "relaxed_in": "r²SCAN", "starting_structure": "a calculated one from the Alexandria database"}, "values": {"mean_charges_e": {"Zr": 1.12, "Zn": -1.28, "N": -1.91}, "charges_of_unlike_sites_e": {"Zr1": 0.83, "Zr2": 1.21}, "mean_basin_volumes_Å3": {"Zr": 16.6, "Zn": 20.6, "N": 12.7}}, "ground_state": {"method": "r²SCAN", "program": "our DFT code", "energy_above_hull_meV_per_atom": 28, "magnetic_order": "none"}, "run_times": {"this_property": ["Our DFT code, r²SCAN single point with Bader charges (28 atoms, 6×6×6 k-mesh): 25 s on 16 vCPUs (AMD EPYC)."]}}